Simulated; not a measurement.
{"series": "The ions of Co(MeCp)(CO)ₙ, in the gas", "what_changes": "the number of CO ligands, n", "about": "These values are gathered from the members' own records, and the series may have further members that aren't given here. A pair of members is compared in the methods that have both. The methods disagree on it if two put it in opposite orders, each by more than any stated margin, and it's otherwise too close to tell if one is within that margin. Signs are counted likewise. A percentage is null where the mean size is within the margin. Agreement between methods doesn't show that they're right.", "quantities": [{"quantity": "the vertical ionisation energy, in eV", "methods_and_checks": ["Single points in PySCF, in a triple-zeta basis with diffuse functions (quadruple zeta for CCSD(T)), on ωB97X-D3(BJ) structures, with a shared spin–orbit shift and, unless the value is vertical, zero-point energy. A member may never have been made. The check that follows covers only the members that are marked as within it. On 24 measured vertical ionisation energies of transition metals' compounds (d⁰ and d¹⁰ halides and oxides, metallocenes and two carbonyls), ωB97M-V is off by a mean of 0.22 eV (2.3%), which passes the limit of 5% that was set beforehand, as do its trends."], "members": [{"member": "Co(MeCp)", "note": "It's within the check.", "ωB97M-V": 6.56, "PBE0-D3(BJ)": 6.45, "r²SCAN-D4": 6.51, "B2GP-PLYP-D3(BJ)": 6.88, "CCSD(T)": 6.64}, {"member": "Co(MeCp)(CO)", "note": "It's within the check. In the reference determinant of B2GP-PLYP-D3(BJ), Co(MeCp)(CO) is a mixture of spins (⟨S²⟩ is 2.17, against 2.00 for a pure triplet), which makes B2GP-PLYP-D3(BJ) less sure.", "ωB97M-V": 7.34, "PBE0-D3(BJ)": 7.3, "r²SCAN-D4": 7.42, "B2GP-PLYP-D3(BJ)": 7.81}, {"member": "Co(MeCp)(CO)2", "note": "It's within the check. The double hybrid lies 0.86 eV outside the other functionals' range for this value. Either side may be wrong, as where one determinant describes a species badly. In B2GP-PLYP-D3(BJ), Co(MeCp)(CO)2⁺ at the neutral's structure slid away from the electronic state that it started in.", "ωB97M-V": 7.24, "PBE0-D3(BJ)": 7.28, "r²SCAN-D4": 7.43, "B2GP-PLYP-D3(BJ)": 8.29}], "agreement": {"margin": 0.05, "all methods": {"on_each_member's_sign": {"agree": 3, "disagree": 0}, "on_each_pair's_order": {"agree": 2, "disagree": 1}}, "PBE0-D3(BJ) against ωB97M-V": {"on_each_member's_sign": {"agree": 3, "disagree": 0}, "on_each_pair's_order": {"agree": 2, "disagree": 0, "too_close_to_tell": 1}, "mean_difference": -0.0367, "mean_absolute_difference_as_percent_of_the_mean_size": 0.9, "mean_absolute_difference_in_changes_between_members_as_percent_of_their_mean_size": 19.2}, "r²SCAN-D4 against ωB97M-V": {"on_each_member's_sign": {"agree": 3, "disagree": 0}, "on_each_pair's_order": {"agree": 2, "disagree": 0, "too_close_to_tell": 1}, "mean_difference": 0.0733, "mean_absolute_difference_as_percent_of_the_mean_size": 1.5, "mean_absolute_difference_in_changes_between_members_as_percent_of_their_mean_size": 30.8}, "B2GP-PLYP-D3(BJ) against ωB97M-V": {"on_each_member's_sign": {"agree": 3, "disagree": 0}, "on_each_pair's_order": {"agree": 2, "disagree": 1}, "mean_difference": 0.613, "mean_absolute_difference_as_percent_of_the_mean_size": 8.7, "mean_absolute_difference_in_changes_between_members_as_percent_of_their_mean_size": 93.6}}}, {"quantity": "the adiabatic ionisation energy, in eV", "methods_and_checks": ["Single points in PySCF, in a triple-zeta basis with diffuse functions (quadruple zeta for CCSD(T)), on ωB97X-D3(BJ) structures, with a shared spin–orbit shift and, unless the value is vertical, zero-point energy. A member may never have been made. Each ion has the lowest form that any start reached. Other isomers weren't searched for, and may lie lower. The check that follows covers only the members that are marked as within it. On 23 measured adiabatic ionisation energies of transition metals' compounds (small oxides, carbonyls, Cp compounds and three monofluorides), ωB97M-V is off by a mean of 0.22 eV (2.9%), which passes the limit of 5% that was set beforehand, as do its trends."], "members": [{"member": "Co(MeCp)", "note": "It's within the check.", "ωB97M-V": 6.55, "PBE0-D3(BJ)": 6.43, "r²SCAN-D4": 6.5, "B2GP-PLYP-D3(BJ)": 6.88, "CCSD(T)": 6.64}, {"member": "Co(MeCp)(CO)", "note": "It's within the check. The methods disagree on the spin of Co(MeCp)(CO)⁺: the doublet is lower in r²SCAN-D4 and B2GP-PLYP-D3(BJ), by up to 0.31 eV. The relaxed Co(MeCp)(CO)⁺ is taken as the quartet in every method. In the reference determinant of B2GP-PLYP-D3(BJ), Co(MeCp)(CO) is a mixture of spins (⟨S²⟩ is 2.17, against 2.00 for a pure triplet), which makes B2GP-PLYP-D3(BJ) less sure.", "ωB97M-V": 7.06, "PBE0-D3(BJ)": 7.11, "r²SCAN-D4": 7.37, "B2GP-PLYP-D3(BJ)": 7.6}, {"member": "Co(MeCp)(CO)2", "note": "It's within the check. The double hybrid lies 0.83 eV outside the other functionals' range for this value. Either side may be wrong, as where one determinant describes a species badly. In the reference determinant of B2GP-PLYP-D3(BJ), Co(MeCp)(CO)2⁺ is a mixture of spins (⟨S²⟩ is 0.93, against 0.75 for a pure doublet), which makes B2GP-PLYP-D3(BJ) less sure.", "ωB97M-V": 6.72, "PBE0-D3(BJ)": 6.87, "r²SCAN-D4": 7.17, "B2GP-PLYP-D3(BJ)": 8.0}], "agreement": {"margin": 0.05, "all methods": {"on_each_member's_sign": {"agree": 3, "disagree": 0}, "on_each_pair's_order": {"agree": 2, "disagree": 1}}, "PBE0-D3(BJ) against ωB97M-V": {"on_each_member's_sign": {"agree": 3, "disagree": 0}, "on_each_pair's_order": {"agree": 3, "disagree": 0}, "mean_difference": 0.0267, "mean_absolute_difference_as_percent_of_the_mean_size": 1.6, "mean_absolute_difference_in_changes_between_members_as_percent_of_their_mean_size": 52.9}, "r²SCAN-D4 against ωB97M-V": {"on_each_member's_sign": {"agree": 3, "disagree": 0}, "on_each_pair's_order": {"agree": 3, "disagree": 0}, "mean_difference": 0.237, "mean_absolute_difference_as_percent_of_the_mean_size": 4.0, "mean_absolute_difference_in_changes_between_members_as_percent_of_their_mean_size": 98.0}, "B2GP-PLYP-D3(BJ) against ωB97M-V": {"on_each_member's_sign": {"agree": 3, "disagree": 0}, "on_each_pair's_order": {"agree": 2, "disagree": 1}, "mean_difference": 0.717, "mean_absolute_difference_as_percent_of_the_mean_size": 10.6, "mean_absolute_difference_in_changes_between_members_as_percent_of_their_mean_size": 186.3}}}, {"quantity": "the adiabatic electron affinity, in eV", "methods_and_checks": ["Single points in PySCF, in a triple-zeta basis with diffuse functions (quadruple zeta for CCSD(T)), on ωB97X-D3(BJ) structures, with a shared spin–orbit shift and, unless the value is vertical, zero-point energy. A member may never have been made. Each ion has the lowest form that any start reached. Other isomers weren't searched for, and may lie lower. The check that follows covers only the members that are marked as within it. On 36 measured adiabatic electron affinities of transition metals' compounds (mostly oxides and carbonyls, with only two halides), ωB97M-V is off by a mean of 0.20 eV (9.8%), which passes the limit of 12% that was set beforehand, as do its trends."], "members": [{"member": "Co(MeCp)", "ωB97M-V": 0.64, "PBE0-D3(BJ)": 0.79, "r²SCAN-D4": 0.98, "B2GP-PLYP-D3(BJ)": 0.77, "CCSD(T)": 0.82}, {"member": "Co(MeCp)(CO)", "note": "In the reference determinant of B2GP-PLYP-D3(BJ), Co(MeCp)(CO) is a mixture of spins (⟨S²⟩ is 2.17, against 2.00 for a pure triplet), which makes B2GP-PLYP-D3(BJ) less sure. In ωB97M-V, Co(MeCp)(CO)⁻ is a mixture of spins (⟨S²⟩ is 0.94, against 0.75 for a pure doublet), and no energy is corrected for that.", "ωB97M-V": 0.8, "PBE0-D3(BJ)": 0.77, "r²SCAN-D4": 1.02, "B2GP-PLYP-D3(BJ)": 0.36}, {"member": "Co(MeCp)(CO)2", "note": "The double hybrid lies 1.93 eV outside the other functionals' range for this value. Either side may be wrong, as where one determinant describes a species badly. In ωB97M-V, Co(MeCp)(CO)2⁻ is a mixture of spins (⟨S²⟩ is 1.04, against 0.75 for a pure doublet), and no energy is corrected for that.", "ωB97M-V": 0.5, "PBE0-D3(BJ)": 0.59, "r²SCAN-D4": 0.6, "B2GP-PLYP-D3(BJ)": -1.43}], "agreement": {"margin": 0.05, "all methods": {"on_each_member's_sign": {"agree": 2, "disagree": 1}, "on_each_pair's_order": {"agree": 2, "disagree": 1}}, "PBE0-D3(BJ) against ωB97M-V": {"on_each_member's_sign": {"agree": 3, "disagree": 0}, "on_each_pair's_order": {"agree": 2, "disagree": 0, "too_close_to_tell": 1}, "mean_difference": 0.07, "mean_absolute_difference_as_percent_of_the_mean_size": 13.9, "mean_absolute_difference_in_changes_between_members_as_percent_of_their_mean_size": 60.0}, "r²SCAN-D4 against ωB97M-V": {"on_each_member's_sign": {"agree": 3, "disagree": 0}, "on_each_pair's_order": {"agree": 2, "disagree": 0, "too_close_to_tell": 1}, "mean_difference": 0.22, "mean_absolute_difference_as_percent_of_the_mean_size": 34.0, "mean_absolute_difference_in_changes_between_members_as_percent_of_their_mean_size": 80.0}, "B2GP-PLYP-D3(BJ) against ωB97M-V": {"on_each_member's_sign": {"agree": 2, "disagree": 1}, "on_each_pair's_order": {"agree": 2, "disagree": 1}, "mean_difference": -0.747, "mean_absolute_difference_as_percent_of_the_mean_size": 128.9, "mean_absolute_difference_in_changes_between_members_as_percent_of_their_mean_size": 686.7}}}, {"quantity": "the peak of the total cross section for ionisation by electrons, in Å²", "methods_and_checks": ["The binary-encounter-Bethe (BEB) model, on PySCF's Hartree–Fock orbitals with its threshold moved to DFT's ionisation energy, or on G₀W₀'s levels from ωB97X-D3(BJ). Both have core potentials beyond Ne. On 1 measured peak cross section of a transition metal's compound, BEB on Hartree–Fock's levels is off by 0.30 Å² (2.0%), but that is too few to judge."], "members": [{"member": "Co(MeCp)", "BEB on Hartree–Fock's levels": 17.6, "BEB on G₀W₀'s levels": 20.4}, {"member": "Co(MeCp)(CO)", "note": "Hartree–Fock's electronic state is only partly like DFT's, so the sum on its levels is rougher than usual. In the reference determinant of B2GP-PLYP-D3(BJ), Co(MeCp)(CO) is a mixture of spins (⟨S²⟩ is 2.17, against 2.00 for a pure triplet), which makes B2GP-PLYP-D3(BJ) less sure.", "BEB on Hartree–Fock's levels": 18.4, "BEB on G₀W₀'s levels": 21.8}, {"member": "Co(MeCp)(CO)2", "BEB on Hartree–Fock's levels": 20.4, "BEB on G₀W₀'s levels": 24.4}], "agreement": {"BEB on G₀W₀'s levels against BEB on Hartree–Fock's levels": {"on_each_member's_sign": {"agree": 3, "disagree": 0}, "on_each_pair's_order": {"agree": 3, "disagree": 0}, "mean_difference": 3.4, "mean_absolute_difference_as_percent_of_the_mean_size": 18.1, "mean_absolute_difference_in_changes_between_members_as_percent_of_their_mean_size": 42.9}}}, {"quantity": "the mean static electronic polarisability, in Å³", "methods_and_checks": ["ωB97M-V without its VV10 term, in PySCF, with all electrons in x2c-TZVPPall and diffuse functions. The polarisability is the electronic part alone, from the dipole in small static fields. The check that follows covers only the members that are marked as within it. On 16 measured polarisabilities (of hydrides, halides, three metallocenes and OsO4), ωB97M-V is off by a mean of 0.31 Å³ (3.6%), which passes the limit of 6% that was set beforehand, as do its trends."], "members": [{"member": "Co(MeCp)", "ωB97M-V": 13.5}, {"member": "Co(MeCp)(CO)", "note": "In the reference determinant of B2GP-PLYP-D3(BJ), Co(MeCp)(CO) is a mixture of spins (⟨S²⟩ is 2.17, against 2.00 for a pure triplet), which makes B2GP-PLYP-D3(BJ) less sure.", "ωB97M-V": 16.2}, {"member": "Co(MeCp)(CO)2", "ωB97M-V": 17.9}]}]}